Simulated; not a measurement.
{"formula": "Pt2AuB", "space_group": "R-3m", "property": "orbital make-up of the electronic states", "method": {"name": "r²SCAN, with Löwdin's projections of the states", "program": "our DFT code", "known_error": "In our tests on 61 crystals, our DFT code and VASP agreed within 0.05 eV on a centre and 1 point on a share nine times in ten, but another choice of orbitals often changes a share by 10 to 60% of itself, and typically moves a centre by 0.1 eV, or by 0.3 for an early metal's d and 0.7 for a metal's p."}, "notes": ["Our DFT code projects the states on free atoms' orbitals, made orthogonal by Löwdin's method, and our own script averages over energy, so counts and shares are approximate.", "A shell's centre is the mean energy of the middle 80% of its filled states, over all its element's atoms, and its marks are the means around their 10% and 90% points. Its count includes its share of the bonds, so a formally empty shell has one too.", "Energies are from the Fermi level, and states are counted down to −12 eV, or −17 for B 2p. A shell may have gaps between its marks, so its centre is a mean and needn't be a level. Weight in a distant band can pull a mark far out, and the centre too.", "Densities of states are of both spins, and are converged to about 5%, except beside narrow peaks and in dips. Those at the Fermi level are averaged over about 0.1 eV, so beside a steep edge they take in its tail.", "The rest of the states lies in shells that aren't named, such as most elements' outer s, or in no orbital, as between the atoms. Most metals' empty p shells aren't projected on, so their neighbours' counts and shares take in part of that weight.", "These states are calculated without spin–orbit coupling, which would split Au 5d and Pt 5d."], "values": {"filled_shells": {"Pt 5d": {"electrons_per_atom": 8.9, "centre_eV": -3.6, "lower_mark_eV": -6.6, "upper_mark_eV": -1.2}, "Au 5d": {"electrons_per_atom": 9.7, "centre_eV": -3.73, "lower_mark_eV": -5.5, "upper_mark_eV": -1.8}, "B 2p": {"electrons_per_atom": 2.5, "centre_eV": -5.39, "lower_mark_eV": -7.6, "upper_mark_eV": -1.3}}, "states_at_the_fermi_level_per_eV_per_atom": 0.2, "mean_states_per_eV_per_atom_in_ranges_from_the_fermi_level": {"−1.5 to 0 eV": 0.67, "−0.3 to 0 eV": 0.25, "0 to 0.3 eV": 0.17, "0 to 1.5 eV": 0.22}, "shares_at_the_fermi_level_percent": {"Pt 5d": 40, "B 2p": 27, "Au 5d": 6, "the rest": 27}, "states_at_the_fermi_level_per_eV_per_atom_of_its_element": {"Pt 5d": 0.16, "Au 5d": 0.049, "B 2p": 0.21}}, "structure": {"cell": {"a": 3.278, "c": 18.696}, "sites": [["Pt", "6c", 0, 0, 0.2231], ["Au", "3a", 0, 0, 0], ["B", "3b", 0, 0, 0.5]], "relaxed_in": "r²SCAN", "starting_structure": "a calculated one from the Alexandria database"}, "ground_state": {"method": "r²SCAN", "program": "our DFT code", "energy_above_hull_meV_per_atom": 67, "magnetic_order": "none"}, "notes_on_the_results": {"notes": ["Within 1.5 eV of the Fermi level the density of states, per eV and atom and averaged over about 0.1 eV, is highest (1.26) at the lower end of that range. Within 1.5 eV of the Fermi level it is lowest (0.17) at +0.45 eV."]}, "run_times": {"this_property": ["Our DFT code, r²SCAN single point with density of states (4 atoms, 13×13×13 k-mesh, 23×23×23 k-mesh for the density of states): 15 s on 16 vCPUs (AMD EPYC)."]}}